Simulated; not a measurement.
{"formula": "CaB4S7", "space_group": "Pmn2_1", "property": "point defect", "of": {"defect": "B vacancy", "site": ["B", "4b", 0.2475, 0.1744, 0.389]}, "method": {"name": "r²SCAN supercell at one k-point, searched from several starting structures in PBEsol, corrected for its size, and set against HSE06's band edges", "program": "VASP 6.6.1, with our DFT code for the band edges and the permittivity, and pydefect 0.10.1 for the correction", "known_error": "This sort of defect wasn't checked systematically, but donors' levels deeper than 0.1 eV were 0.4 eV from measured ones on average, and anion vacancies' 0.6 eV, and localised holes were up to 0.8 eV too deep; formation energies were 0.5 eV off for Schottky and Frenkel pairs, nearly all in halides, and a like calculation of neutral oxygen vacancies was 0.8 eV off."}, "notes": ["The remaining notes are on the crystal's structure and ground state.", "The gap in r²SCAN is typically 20 to 30% too narrow, by our tests."], "caution": "Some of these results are doubtful; see the notes after them.", "values": {"host_band_gap_eV": 3.77, "stable_charges": [3, 2, 1, -1, -2, -3], "further_charges_may_be_stable": true, "transition_levels": [{"charges": "+3/+2", "above_valence_band_eV": 0.22, "below_conduction_band_eV": 3.56}, {"charges": "+2/+1", "above_valence_band_eV": 0.69, "below_conduction_band_eV": 3.08}, {"charges": "+1/-1", "above_valence_band_eV": 1.05, "below_conduction_band_eV": 2.72}, {"charges": "-1/-2", "above_valence_band_eV": 1.71, "below_conduction_band_eV": 2.07}, {"charges": "-2/-3", "above_valence_band_eV": 1.87, "below_conduction_band_eV": 1.9, "kind": "hole localised at the defect"}], "formation_energy_with_fermi_level_at_valence_band_top_eV": {"+3": 0.27, "+2": 0.49, "+1": 1.18, "0": 2.32, "-1": 3.28, "-2": 4.99, "-3": 6.86}, "formation_energy_with_fermi_level_in_mid_gap_eV": 1.2, "growth_for_these_energies": {"favours_the_defect": "most", "chemical_potentials_from_elements_at_0_K_eV": {"B": -0.87}, "in_equilibrium_with": ["the phases into which the crystal would decompose, in its place", "solid B₂S₃ from our own calculations", "solid BS₂"]}, "opposite_growth": {"chemical_potentials_from_elements_at_0_K_eV": {"B": -0.38}, "in_equilibrium_with": ["the phases into which the crystal would decompose, in its place", "solid B₂S₃ from our own calculations", "solid BS from our own calculations"], "adds_to_formation_energy_eV": 0.49}, "unpaired_electrons": {"+3": 0, "+2": 1, "+1": 0, "-1": 0, "-2": 1, "-3": 0}, "capture_of_a_carrier": {"charge_before": -2, "captures": "electron", "zero_phonon_line_eV": 1.9, "relaxation_energy_eV": 0.45, "mean_phonon_energy_meV": 46, "huang_rhys_factor": 9.8, "classical_barrier_to_nonradiative_capture_eV": 1.18, "emission_peak_if_radiative_eV": 1.45, "emission_width_at_300_K_eV": 0.4}}, "structure": {"cell": {"a": 13.165, "b": 5.469, "c": 5.27}, "sites": [["Ca", "2a", 0, 0.1569, 0], ["B", "4b", 0.1228, 0.6694, 0.3721], ["B", "4b", 0.2475, 0.1744, 0.389], ["S", "2a", 0, 0.8238, 0.4878], ["S", "4b", 0.1232, 0.3328, 0.4668], ["S", "4b", 0.1255, 0.7124, 1.0106], ["S", "4b", 0.2402, 0.8385, 0.5111]], "relaxed_in": "r²SCAN", "starting_structure": "a calculated one from the Alexandria database"}, "ground_state": {"method": "r²SCAN", "program": "our DFT code", "energy_above_hull_meV_per_atom": 43, "magnetic_order": "none"}, "notes_on_the_results": {"notes": ["Charges from +3 to −3 were calculated, in a supercell of 96 atoms whose images lie 10.9 Å apart. There, at one mean-value k-point, away from Γ, VASP relaxed 50 defect structures with PBEsol, and then, with r²SCAN, the best at each charge that the defect held. A relaxation stops, often at its first step in the second functional, once it is predicted to gain under 4 meV more in the first or 8 meV in the second, and that gain is counted. One that runs out of steps may have up to 50 meV left. The size correction (after Kumagai and Oba) uses a static permittivity of 11.1 to 17.9 by axis. Of two sites it is on the one that is lowest at a charge of −3, by 0.68 eV in PBEsol. Its other charges were started only there, and on another site its levels may differ.", "Aligned by the mean electrostatic potential, HSE06's valence-band top lies 0.44 eV below r²SCAN's, and its conduction-band bottom 0.23 eV above r²SCAN's, whose gap is 3.11 eV with the supercell's settings. Unless it is said below, a deep level stays put while those edges move, so its depth changes by that edge's shift.", "The level (+1/−1) takes more than one electron at once, but there the charge 0 lies 0.09 eV higher, so near that a negative U isn't shown. At the level (−2/−3) the hole is localised on a single S (one with 1 B and 2 Ca neighbours). Its energy is taken from the orbital that it empties, in the distorted cell with that orbital filled, since r²SCAN would spread it out, and moves with the valence-band top from r²SCAN to HSE06.", "At a charge of −3, its 4 nearest S (at first 1.90 to 2.00 Å away) move by up to 0.3 Å outwards. At a charge of −1, its 4 nearest S (at first 1.90 to 2.00 Å away) move by up to 0.1 Å outwards and 0.4 Å inwards, and two S have formed a bond of 2.13 Å. At a charge of +1, one S atom nearby moves 1.6 Å, into the empty site, and then has 2 S at 2.04 Å. At a charge of +2, with one unpaired electron and 73% of the atoms' spin on two S, one S atom nearby moves 1.7 Å, into the empty site, and then has 2 S at 2.04 to 2.08 Å. At a charge of +3, one S atom nearby moves 1.7 Å, into the empty site, and then has 2 S at 2.06 to 2.11 Å, and 5 atoms have between them formed 3 S–S bonds of 2.06 to 2.11 Å. At a charge of −2 the defect has the localised hole. 53% of its orbital is on one S, with 21% in all on two more S nearby. The first S's bond to B, of 1.82 Å, lengthens by 0.04 Å, and its 2 bonds to Ca, of 2.75 to 2.84 Å, lengthen by between 0.16 and 0.28 Å.", "These energies put the crystal 43 meV per atom above its competing phases of other formulas, so it is taken as level with them, which narrows the chemical potentials' range or fixes them.", "At a charge of −2 the defect can capture an electron from the conduction-band bottom, which frees 1.90 eV. The atoms then move, by 2.5 amu^½ Å in mass-weighted distance, and give 0.45 eV to phonons, so the emission peaks at 1.45 eV. Of that relaxation, 0.15 eV is the correction for the cell's size, mostly for the ions' polarisation beyond it. The motion and its forces are only those within the cell. By the forces that set off that motion, the phonons' mean energy is 46 meV, and so the Huang–Rhys factor is 9.8. That makes the band 0.34 eV wide at half its height in the cold, and 0.40 eV at 300 K. The two states' parabolas cross 1.2 eV up, which is the classical barrier to capture without light. Any error in HSE06's gap passes into these energies. Stiff modes rule the phonons' mean energy, so the Huang–Rhys factor is a lower bound. In our tests in GaN, this method's emission peaks were 0.15 to 0.9 eV too low.", "At a charge of −1 or above, the vacancy's holes can bond the anions around it in many ways. So further starting structures brought those anions together, or moved one towards the empty site. The most promising new structures, if any, were also relaxed in r²SCAN, and count where it finds them clearly lower. A still lower one isn't ruled out. That near the valence-band top, and at so high a charge, (+3/+2) may not lie in the gap at all, given the error of the correction for the cell's size.", "By this method a hole also traps itself in the perfect crystal, by 0.28 eV, so no more than the rest of its depth binds it to the defect.", "With the Fermi level less than 1.49 eV below the conduction-band bottom its energy is below zero, so it would form until it had pushed the Fermi level back.", "The level (+3/+2) lies inside r²SCAN's own valence band, and would leave the gap if it moved with that edge to HSE06's. By this method, the last hole at a charge of +3 is bound hardly more deeply, if at all, than one that traps itself in the perfect crystal, which gains 0.28 eV with its self-interaction avoided. So it may belong or pass to the host, and that charge may not be stable. The charge −2 is stable by only 0.08 eV, which is within this method's error, so it may not be stable at all. Only the nearest neighbours are listed, so longer bonds may be left out. HSE06 often makes so wide a gap too narrow, by a few tenths of an eV or, in the widest, by over 2 eV, so levels may lie further from one edge or both than is given, and one just inside the true gap may be missed. The edges' error also passes into the formation energies of charged states, and of those with a shallow or localised carrier."]}, "run_times": {"this_property": ["Our DFT code, r²SCAN single point (24 atoms, 36 k-points): 22 s on 4 vCPUs (Intel Xeon).", "Our DFT code, HSE06 single point with band energies (24 atoms, 18 k-points, bands at 6 k-points): 99 s on 16 vCPUs (AMD EPYC).", "Our DFT code, r²SCAN single point with band energies (24 atoms, 64 k-points, bands at 4 k-points): 52 s on 4 vCPUs (Intel Xeon).", "Our DFT code, r²SCAN DFPT Γ-point phonons, permittivity and Born charges with their ground state (24 atoms, 36 k-points, further k-points of its own for the field's response): 71 s on 16 vCPUs (AMD EPYC).", "Our DFT code, r²SCAN DFPT Γ-point phonons with their ground state (24 atoms, 100 k-points): 90 s on 16 vCPUs (AMD EPYC).", "pydefect, finite-size charge corrections, 66 runs: 2 to 8 s each on 4 vCPUs, summing to 3.0 min.", "Its runs, timed or not, include those on the perfect crystal, and any on an element, but not those behind its hull of competing phases."]}}